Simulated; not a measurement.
{"formula": "CdZn7Se8", "space_group": "F-43m", "property": "self-trapping of a carrier as a small polaron", "of": {"carrier": "hole"}, "method": {"name": "r²SCAN supercell at one k-point, searched from several distortions in PBEsol, with the carrier's self-interaction avoided by taking its energy from an orbital of the distorted, neutral cell and its forces from a run with a twentieth of it", "program": "VASP 6.6.1, with our DFT code for the permittivities", "known_error": "In 34 cases in oxides and halides, of which only three were free holes, it agreed with measurement on whether a carrier traps itself."}, "notes": ["Only a few of the crystal's bonds and sites were distorted, so a trap elsewhere isn't ruled out.", "The remaining notes are on the crystal's structure and ground state.", "The gap in r²SCAN is typically 20 to 30% too narrow, by our tests."], "caution": "Some of these results are doubtful; see the notes after them.", "values": {"trapping_energy_eV": 0.0}, "structure": {"cell": {"a": 11.452}, "sites": [["Cd", "4a", 0, 0, 0], ["Zn", "4b", 0.5, 0.5, 0.5], ["Zn", "24g", 0.0007, 0.25, 0.25], ["Se", "16e", 0.3749, 0.3749, 0.3749], ["Se", "16e", 0.8692, 0.8692, 0.8692]], "relaxed_in": "r²SCAN", "starting_structure": "an ordered model of a disordered alloy, made by putting other elements into a structure from the Materials Project or the Crystallography Open Database and relaxing it with the learned potential PET-OMat"}, "ground_state": {"method": "r²SCAN", "program": "our DFT code", "energy_above_hull_meV_per_atom": 12, "magnetic_order": "none"}, "notes_on_the_results": {"notes": ["The supercell has 64 atoms, and its images lie 11.5 Å apart. In that cell, at one mean-value k-point, away from Γ, VASP relaxed four starting distortions with PBEsol, in which none bound the hole, and then the likeliest of them with r²SCAN. In r²SCAN, at that k-point, the undistorted cell's highest filled orbital is 79% on Se and 17% on Zn, counting only what lies within spheres about the atoms.", "No self-trapped hole was found. From the likeliest starting structure it spread too far to count as localised in both functionals, even when the forces that it exerts on the atoms were artificially increased. So the trapping energy is given as 0. A large polaron, wider than the cell, isn't ruled out.", "A starting distortion around a single atom was calculated for Se, and for no other element. The valence-band top is mixed with Zn's 3d levels, which r²SCAN puts too high. That favours a free hole, so a hole that would trap itself may have been missed."]}, "run_times": {"this_property": ["Our DFT code, r²SCAN single point (16 atoms, 3×3×3 k-mesh): 6 s on 4 vCPUs (AMD EPYC).", "Our DFT code, r²SCAN DFPT Γ-point phonons, permittivity and Born charges with their ground state (16 atoms, 4×4×4 k-mesh, 4×4×4 k-mesh for the density and further k-points of its own for the field's response): 78 s on 16 vCPUs (AMD EPYC)."]}}